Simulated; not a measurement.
{"step": "the O vacancy + H₂ → 2 H on its cations", "site": "a vacancy of O", "place": "6.6 Å into the amorphous InGaZnO₄ from interface 2, amorphous InGaZnO₄ over amorphous Al₂O₃", "stack": "amorphous Al₂O₃ on amorphous InGaZnO₄", "series": ["the reactions of one O vacancy (at O95, a vacancy of O) in a stack of amorphous Al₂O₃ on amorphous InGaZnO₄, by the reagent", "the step the O vacancy + H₂ → 2 H on its cations, at the O vacancy of amorphous InGaZnO₄ in a stack of amorphous Al₂O₃ on amorphous InGaZnO₄, by its depth at interface 2, amorphous InGaZnO₄ over amorphous Al₂O₃", "the O vacancy + H₂ → 2 H on its cations, at the vacancy that O95 leaves in a stack of amorphous Al₂O₃ on amorphous InGa₃Zn₂O₈, and in stacks made from the same glass, by the channel's share of In among In and Ga"], "model": "The clean cell has 270 atoms and is 11.0 × 11.0 Å in the plane. It repeats 14 Å of amorphous InGaZnO₄ and 11 Å of amorphous Al₂O₃, with no vacuum. The periodic stack has 14 Å of amorphous InGaZnO₄ and 11 Å of amorphous Al₂O₃, with two abrupt interfaces and no hydrogen. Both glasses were melted and quenched together, with walls to keep their cations from mixing, on the learned potential NEP89, and then annealed on the learned potential PET-MAD, while a restraint kept the layers from polarising along the normal. This one was chosen from 8 that r²SCAN relaxed, by their energies, gaps, built-in fields and odd coordinations. r²SCAN aged it by keeping whichever of 630 local disturbances lowered it, and relaxed its atoms and its period at a fixed area. The disorder of so small a cell leaves a built-in field of about 0.4 V/nm in the amorphous InGaZnO₄, in r²SCAN. It is one model of many possible local structures.", "method": "Plane-wave PAW DFT in our DFT code, with waves that fade out about a cutoff of 510 eV and end at 561, the one k-point (¼, ¼, ¼) and 0.01 eV of Gaussian smearing. A model of springs sketched routes for this step, with its possible partners and the sides from which they meet. PET-MAD and another learned potential followed those, and proposed 5 routes. The meta-GGA r²SCAN took a single point at each one's top, and relaxed the ends of each, with all atoms free in a fixed lattice. It ran a climbing-image nudged elastic band of five inner images on 2 of them, and the one with about the lowest top is given, with a preference for the named bonds and for low ends. That path dipped under an end, so it was run again from the dip. The screened hybrid HSE06 then relaxed that route's ends and band again. The values in the double range-separated hybrid HISS are single points on HSE06's structures. The values in r²SCAN+rVV10 and the GGA RPBE are single points on r²SCAN's structures. The periodic images of each stage's fitted dipole are removed by this study's own model of layered dielectrics. Every functional's start, top and end were solved with a search for lower electronic states. This is one step at one site of one model, and another mechanism can be lower. The energies have no vibrations, tunnelling or temperature.", "known_errors": "Against 10 measured activation energies of H₂'s reaction with dangling bonds and of the H's loss, with zero-point terms, HSE06 was 0.35 eV off on average (16% of their size). That missed our marks, but beat predicting no change between like cases. The others' mean misses were: HISS 0.36 eV (17%), r²SCAN 0.39 eV (18%). At the Si and Ge of a channel, its barriers counted from H₂ in the gas were on average 0.33 eV too low (21%), and its energies to free an H atom 0.48 eV too high (18%). Some of the measured barriers count from H₂ dissolved in the oxide, which could move that first error by 0.1 eV (6%) either way. Those are all in Si, SiGe, SiC or SiO₂, and no other material's, passivant's or step's energy was checked. In 162 cases drawn at random, a wider search from another seed found a top over 0.1 eV lower in r²SCAN for 11, by up to 1.05 eV (65% of its barrier). In 124 cases, VASP's r²SCAN barrier on the same structures differed by 0.01 eV on average (0.9%). A site alone was relaxed once from the clean stack's structure, with no search for lower forms. ", "notes": ["The two paths differ in whether In37–O68 and Zn60–O81 change, so some of the functionals' spread may come from that.", "In HSE06, HISS, r²SCAN, r²SCAN+rVV10 and RPBE the start has two electrons in the stack's own bands, or on atoms further from the site. Its energy then may depend on this thin cell, so no barrier or reaction energy uses it.", "In HSE06, HISS, r²SCAN and r²SCAN+rVV10 the top is lower with more unpaired spins than the path had, and has that state's energy, without a relaxation of its own."], "conventions": "The reaction energy is the end's less the start's. Each is this route's own local minimum, with the reactants or the products side by side, and their lowest form can lie well under it. Atoms keep their numbers in the clean stack, but for added ones and the site's own H, which follow those, and z runs across the layers. Each near atom is given in one periodic image, so a bond may cross the cell's edge. An IAO charge is an atom's charge in our DFT code's intrinsic atomic orbitals.", "bonds_in_HSE06": {"broken": ["In37–O68", "Zn53–O74", "Zn60–O218", "H271–H272"], "formed": ["Ga3–O74", "Ga17–H272", "In23–H271", "In37–O64", "Zn60–H271"]}, "reverse_barrier_eV": {"HSE06": 1.1, "HISS": 1.55, "r²SCAN": 0.79, "r²SCAN+rVV10": 0.75, "RPBE": 0.54}, "paths": {"HSE06": {"distance_along_it_angstrom": [0.0, 0.95, 1.73, 2.72, 3.88, 4.56, 5.21], "uncorrected_energy_eV": [0.0, 0.06, 0.05, 0.21, 1.23, 0.3, 0.14], "lengths_angstrom": {"Ga3–O74": [2.58, 2.57, 2.3, 2.05, 2.02, 2.02, 2.02], "Ga13–H271": [2.9, 3.26, 2.89, 3.14, 2.74, 2.84, 3.0], "Ga17–H272": [3.05, 2.97, 2.77, 2.51, 1.82, 1.54, 1.56], "In23–H271": [2.59, 3.07, 3.31, 3.09, 2.59, 2.14, 1.96], "In37–O64": [3.01, 3.0, 3.0, 2.97, 2.61, 2.29, 2.26], "In37–O68": [2.26, 2.27, 2.29, 2.33, 2.35, 2.54, 2.7], "Zn53–O74": [2.06, 2.06, 2.29, 2.86, 3.06, 3.06, 3.06], "Zn60–O218": [2.09, 2.09, 2.11, 2.39, 3.26, 3.27, 3.24], "Zn60–H271": [2.79, 2.88, 2.77, 2.7, 1.93, 1.62, 1.66], "H271–H272": [0.75, 0.74, 0.76, 0.75, 0.89, 1.6, 1.96]}}, "r²SCAN": {"distance_along_it_angstrom": [0.0, 0.86, 1.61, 2.5, 3.39, 4.33, 5.48], "uncorrected_energy_eV": [0.0, 0.06, 0.0, 0.08, 0.33, 1.2, 0.43], "lengths_angstrom": {"Ga3–O74": [2.53, 2.52, 2.53, 2.11, 2.04, 2.03, 2.03], "Ga13–H271": [2.86, 3.33, 2.91, 2.91, 3.06, 2.75, 2.99], "Ga17–H272": [3.08, 2.99, 2.89, 2.69, 2.41, 1.79, 1.56], "In23–H271": [2.57, 2.94, 3.29, 3.28, 2.98, 2.62, 1.99], "In37–O64": [2.92, 2.93, 2.92, 2.96, 2.94, 2.55, 2.32], "Zn53–O74": [2.08, 2.08, 2.08, 2.64, 2.96, 3.08, 3.06], "Zn60–O81": [2.29, 2.29, 2.29, 2.54, 2.68, 3.01, 3.01], "Zn60–O218": [2.09, 2.1, 2.09, 2.16, 2.68, 3.3, 3.25], "Zn60–H271": [2.81, 2.88, 2.76, 2.74, 2.4, 1.82, 1.64], "H271–H272": [0.76, 0.74, 0.75, 0.75, 0.75, 0.94, 1.99]}}}, "hydrogen's_vibrations_in_r²SCAN": {"moving_atoms_with_all_others_held": ["H271", "H272"], "harmonic_modes_per_cm": {"start": [227, 465, 530, 592, 649, 4112], "top": [495, 593, 789, 920, 1031, 1203], "end": [659, 694, 876, 1041, 1499, 1881]}, "note": "The top's unstable mode needs atoms that are held here, so it isn't among these, and the top's zero-point term keeps a mode too many.", "zero_point_energy_to_add_eV": {"barrier": {"H": -0.096, "D": -0.068}, "reverse_barrier": {"H": -0.1, "D": -0.071}, "reaction_energy": {"H": 0.005, "D": 0.003}}}, "rates": {"about": "Estimates as (kT/h) exp(−barrier/kT), with any zero-point term above, and with no entropy or tunnelling. They are for atoms that already lie as at that end, so the supply of a reactant isn't in them. A barrier under 0.15 eV has none, nor has a path with no top between its ends, or an end that is held or that lies over a dip. The isotope ratio is from the harmonic partition functions of the modes above. An error of 0.1 eV is a factor of 18 at 125 °C, and of 6 at 400 °C.", "reverse at 125 °C": {"log10_per_second": {"HSE06": 0.3, "HISS": -5.4, "r²SCAN": 4.2, "r²SCAN+rVV10": 4.7, "RPBE": 7.3}, "spread_in_decades": 12.7, "rate_over_that_with_D_for_every_moving_H": 2.0}, "reverse at 400 °C": {"log10_per_second": {"HSE06": 5.7, "HISS": 2.3, "r²SCAN": 8.0, "r²SCAN+rVV10": 8.3, "RPBE": 9.9}, "spread_in_decades": 7.6, "rate_over_that_with_D_for_every_moving_H": 1.4}}, "electrons_in_HSE06": {"gap of amorphous InGaZnO₄, eV": 2.62, "start": {"iao_charges": {"H271": -0.07, "H272": 0.09, "Ga17": 1.04, "Ga13": 1.06, "Zn60": 1.5, "In23": 1.15}}, "top": {"iao_charges": {"H271": -0.1, "H272": -0.07, "Ga17": 0.92, "Ga13": 1.04, "Zn60": 1.31, "In23": 1.1}, "hirshfeld_spins": {"Zn60": 0.11, "Ga17": 0.09, "H272": 0.07, "H271": 0.07}, "localised orbitals over the valence edge of amorphous InGaZnO₄": [{"eV": 2.46, "spin": "up", "filling": 1.0, "largest_shares": {"H271": 0.16, "H272": 0.16, "Zn60": 0.13, "Ga17": 0.07}}, {"eV": 2.98, "spin": "down", "filling": 1.0, "largest_shares": {"Zn60": 0.06, "H272": 0.04, "H271": 0.04, "In37": 0.03}}, {"eV": 3.67, "spin": "down", "filling": 0.0, "largest_shares": {"H271": 0.11, "H272": 0.1, "Zn60": 0.08, "Ga17": 0.06}}]}, "end": {"iao_charges": {"H271": -0.37, "H272": -0.19, "Ga17": 0.87, "Ga13": 1.05, "Zn60": 1.48, "In23": 1.07}, "localised orbitals over the valence edge of amorphous InGaZnO₄": [{"eV": 0.68, "spin": "both", "filling": 1.0, "largest_shares": {"H272": 0.23, "H271": 0.17, "O64": 0.1, "O243": 0.06}}]}}, "ends_in_HSE06": {"start": [{"atom": "H271", "bonds_angstrom": {"H272": 0.755}}, {"atom": "H272", "bonds_angstrom": {"H271": 0.755}}, {"atom": "Ga17", "bonds_angstrom": {"O64": 1.774, "O243": 1.793, "O131": 1.896, "O238": 1.989}, "bond_angles_degrees": [85.2, 88.9, 92.1, 106.6, 119.6, 146.1]}, {"atom": "Ga13", "bonds_angstrom": {"O258": 1.827, "O245": 1.83, "O129": 1.865, "O85": 1.882}, "bond_angles_degrees": [103.2, 104.1, 104.2, 105.1, 113.2, 125.1]}, {"atom": "Zn60", "bonds_angstrom": {"O140": 1.971, "O68": 2.015, "O129": 2.022, "O218": 2.095}, "bond_angles_degrees": [92.5, 96.6, 100.5, 104.5, 106.1, 145.1]}, {"atom": "In23", "bonds_angstrom": {"O258": 2.013, "O127": 2.119, "O140": 2.15, "O227": 2.211, "O232": 2.242}}], "end": [{"atom": "H271", "bonds_angstrom": {"Zn60": 1.663, "In23": 1.96}, "bond_angles_degrees": [105.9]}, {"atom": "H272", "bonds_angstrom": {"Ga17": 1.565}}, {"atom": "Ga17", "bonds_angstrom": {"H272": 1.565, "O243": 1.869, "O64": 1.921, "O131": 1.993, "O238": 2.135}}, {"atom": "Ga13", "bonds_angstrom": {"O258": 1.829, "O245": 1.842, "O129": 1.901, "O85": 1.915}, "bond_angles_degrees": [97.5, 98.3, 101.5, 102.6, 123.2, 127.3]}, {"atom": "Zn60", "bonds_angstrom": {"H271": 1.663, "O68": 1.981, "O140": 1.986, "O129": 2.055}, "bond_angles_degrees": [88.3, 101.8, 103.2, 105.5, 119.9, 129.0]}, {"atom": "In23", "bonds_angstrom": {"H271": 1.96, "O258": 2.058, "O127": 2.168, "O140": 2.208, "O227": 2.221, "O232": 2.322}}]}, "near_atoms_in_HSE06_angstrom": {"start": {"H272": [-0.74, -0.94, 0.2], "H271": [-1.0, -0.27, -0.03], "Ga17": [1.6, 0.6, -1.0], "O238": [0.04, 0.78, -2.22], "O64": [2.04, -1.0, -0.37], "O258": [-0.39, 1.95, 1.28], "Ga13": [-0.12, 0.68, 2.56], "O263": [-0.13, -2.59, 0.99], "Zn60": [-2.96, -0.97, 1.83], "O245": [1.53, -0.1, 2.46], "In23": [-2.04, 2.1, 0.13], "O243": [1.71, 2.37, -0.76], "In29": [1.9, -2.1, 1.38], "O129": [-1.26, -0.75, 2.9], "O126": [-1.72, -1.56, -2.24], "Ga16": [-1.74, 0.16, -2.73], "O131": [2.59, 0.2, -2.57], "Zn58": [0.33, 2.83, -2.19], "O232": [-2.9, 1.1, -1.68], "O140": [-3.42, 0.83, 1.17], "Ga19": [1.06, 0.24, -3.73], "O227": [-1.46, 3.31, -1.63], "Zn52": [-2.94, -2.56, -1.14], "O68": [-3.94, -2.11, 0.49], "O85": [-0.08, 1.63, 4.19], "Zn57": [-4.67, 1.17, -0.52], "O127": [-3.86, 3.04, -0.39], "O81": [-2.61, -3.01, 2.87], "Ga4": [-3.31, 3.0, -2.25], "In37": [5.0, -1.28, 0.05], "Zn53": [-2.67, -1.84, 4.48], "O218": [-4.28, -0.82, 3.45], "O74": [-1.56, -3.13, 5.63], "Ga3": [-0.35, -5.4, 5.87]}, "top, those over 0.1 Å from the start": {"H272": [0.0, 0.0, 0.0], "H271": [-0.86, -0.21, 0.1], "Ga17": [1.49, 0.53, -0.88], "O238": [0.0, 0.83, -2.32], "O64": [2.34, -0.99, -0.28], "O258": [-0.5, 2.18, 1.41], "Ga13": [-0.17, 0.8, 2.56], "Zn60": [-2.44, -0.77, 1.05], "O245": [1.47, -0.02, 2.46], "O129": [-1.32, -0.67, 2.83], "O232": [-2.95, 1.16, -1.76], "O140": [-3.47, 0.91, 1.1], "Zn57": [-4.72, 1.28, -0.57], "O81": [-2.6, -3.01, 3.06], "In37": [4.91, -1.22, 0.1], "Zn53": [-2.86, -1.39, 4.07], "O218": [-4.55, -0.66, 3.53], "O74": [-1.28, -3.43, 5.72], "Ga3": [-0.39, -5.24, 5.84]}, "end, those over 0.1 Å from the start": {"H272": [0.36, 0.22, 0.34], "H271": [-1.55, 0.06, -0.07], "Ga17": [1.43, 0.52, -0.77], "O238": [-0.06, 0.8, -2.28], "O64": [2.46, -1.02, -0.28], "O258": [-0.58, 2.3, 1.49], "Ga13": [-0.13, 0.82, 2.47], "O263": [-0.18, -2.5, 1.01], "Zn60": [-2.49, -0.7, 1.08], "O245": [1.51, -0.02, 2.53], "In23": [-2.0, 1.96, 0.04], "O129": [-1.31, -0.64, 2.76], "O131": [2.47, 0.19, -2.44], "O232": [-3.08, 1.15, -1.85], "O140": [-3.61, 0.94, 1.16], "O68": [-3.81, -2.07, 0.53], "Zn57": [-4.76, 1.31, -0.53], "O81": [-2.57, -3.0, 3.08], "In37": [4.7, -1.16, 0.01], "Zn53": [-2.83, -1.38, 4.07], "O218": [-4.52, -0.65, 3.59], "O74": [-1.26, -3.43, 5.72], "Ga3": [-0.37, -5.24, 5.84]}}, "other_routes_in_r²SCAN": ["Its top lies 0.00 eV over the given one's."], "run_times": ["r²SCAN relaxation in our DFT code (270 atoms): 71 s on 16 vCPUs (AMD EPYC).", "r²SCAN single point with a search for lower states in our DFT code, 6 runs (269 to 271 atoms): 135 to 991 s each on 16 vCPUs (AMD EPYC, Intel Xeon).", "sketches of the reaction's routes from a model of springs: 5 s on 2 vCPUs (AMD EPYC).", "searches for saddles and their ends with a learned potential, and not DFT (271 atoms): 84 s on one shared H100.", "r²SCAN single point in our DFT code, 5 runs (271 atoms): 41 to 173 s each on 16 vCPUs (AMD EPYC, Intel Xeon).", "r²SCAN relaxation of a reaction's end in our DFT code, 13 runs (269 to 271 atoms): 87 to 552 s each on 16 vCPUs (AMD EPYC, Intel Xeon).", "search of the reaction's routes with the learned potential PET-MAD (271 atoms): 1,047 s on 16 vCPUs (AMD EPYC).", "r²SCAN elastic band in our DFT code, 3 runs (271 atoms): 993 to 1,639 s each on 16 vCPUs (AMD EPYC, Intel Xeon).", "HSE06 relaxation in our DFT code (270 atoms): 19 s on one H200.", "HSE06 single point with a search for lower states in our DFT code, 6 runs (269 to 271 atoms): 33 to 62 s each on one H200.", "HSE06 relaxation of a reaction's end in our DFT code, 3 runs (269 to 271 atoms): 15 to 20 s each on one H200.", "HSE06 elastic band in our DFT code (271 atoms): 114 s on one H200.", "HISS single point with a search for lower states in our DFT code, 5 runs (269 to 271 atoms): 49 to 83 s each on one H200.", "HISS single point with a search for lower states in our DFT code (270 atoms): 63 s on one H100.", "RPBE single point with a search for lower states in our DFT code, 6 runs (269 to 271 atoms): 80 to 284 s each on 16 vCPUs (AMD EPYC, Intel Xeon).", "r²SCAN+rVV10 single point with a search for lower states in our DFT code, 6 runs (269 to 271 atoms): 106 to 987 s each on 16 vCPUs (AMD EPYC, Intel Xeon).", "r²SCAN displacements of hydrogen in our DFT code, 3 runs (271 atoms): 302 to 412 s each on 16 vCPUs (AMD EPYC, Intel Xeon)."]}